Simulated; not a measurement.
{"formula": "NaHSO4·H2O", "space_group": "Cc", "property": "surface energy and band edges", "of": {"face": "(0 1 0)", "termination": "O (out of HO), with H (out of HO) at 0.14 Å and H at 0.46 Å beneath it as cut"}, "method": {"name": "r²SCAN on a slab, with HSE06 for the band edges that are marked so", "program": "dft", "known_error": "In our tests on ten faces, ionisation energies were on average 0.4 eV off in HSE06 and 0.8 in r²SCAN, and up to 1.1 and 1.7 too low (MgO), and seven faces' affinities 0.3 and 0.4 eV off on average, and up to 0.9 and 1.2; the surface energy is untested."}, "notes": ["The band edges are the crystal's own, and leave out the face's states in the gap.", "The cut isn't flat, but goes round some atoms.", "The cut breaks 7.3 Na–O (2.42 to 2.46 Å) and 3.6 H–O (0.97 Å) bonds per nm², for the two new faces together.", "The slab is bare and stoichiometric. A learned potential (PET-OMat) chose its cut and starting positions, from which r²SCAN relaxed it, with its middle held. A reconstruction may have been missed.", "The remaining notes are on the crystal's structure and ground state.", "The gap in r²SCAN is typically 20 to 30% too narrow, by our tests."], "caution": "Some of these results are doubtful; see the notes after them.", "values": {"surface_energy_J_per_m2": 0.22, "ionisation_energy_eV": 7.83, "electron_affinity_eV": 1.59, "ionisation_energy_hse06_eV": 8.72, "electron_affinity_hse06_eV": 1.26, "gap_at_face_eV": 5.83, "filled_surface_states_above_valence_top_eV": 0.41, "tensile_surface_stress_averaged_over_directions_N_per_m": 0.6, "outer_atoms_move_out_from_slab_middle_A": {"O": 0.02}}, "structure": {"cell": {"a": 7.78, "b": 7.724, "c": 7.972, "beta": 117.27}, "sites": [["Na", "4a", 0, 0.0269, 0], ["H", "4a", 0.0531, 0.2599, 0.2955], ["H", "4a", 0.342, 0.3016, 0.7125], ["H", "4a", 0.3827, 0.0402, 0.4963], ["S", "4a", 0.0174, 0.3818, 0.7487], ["O", "4a", 0.0895, 0.2417, 0.6767], ["O", "4a", 0.1592, 0.4815, 0.3383], ["O", "4a", 0.3399, 0.0321, 0.0749], ["O", "4a", 0.4291, 0.1797, 0.3651], ["O", "4a", 0.4729, 0.3433, 0.7513]], "relaxed_in": "r²SCAN", "starting_structure": "a measured one from the Crystallography Open Database", "slab": {"atoms": 100, "thickness_A": 19.3, "surface_cell": {"a": 7.78, "b": 7.97, "gamma": 62.7}}}, "ground_state": {"method": "r²SCAN", "program": "dft", "energy_above_hull_meV_per_atom": 0, "magnetic_order": "none"}, "notes_on_the_results": {"notes": ["Relaxing forms new H–O bonds of 0.98 Å in place of severed ones.", "It moves H atoms by up to 3.0 Å, so the values are of a face that has rearranged, and may no longer end as it was cut.", "The gap is wider than any in our tests, so the band edges may be off by more than in those.", "Another cut of this face gives 0.21 J/m²."]}, "run_times": {"this_property": ["The learned potential PET-OMat, first guess at the structure, which DFT may not use (20 atoms): 13 s on 4 vCPUs (AMD EPYC).", "The learned potential PET-OMat, screening and relaxations of candidate slabs, 5 runs (at most 128 atoms): from 3.1 min (1 face) to 13 min (12 faces) on 16 vCPUs (AMD EPYC), summing to 37 min.", "r²SCAN relaxation in a fixed cell, 6 runs (cell with vacuum): from 38 s (60 atoms, 9 k-points, 7 steps) to 1.8 min (120 atoms, 6 k-points, 16 steps) on 16 vCPUs (AMD EPYC), summing to 5.8 min.", "r²SCAN single point, 18 runs: from 17 s (60 atoms, 9 k-points, cell with vacuum) to 5.5 min (120 atoms, 49 k-points, cell with vacuum) on 16 vCPUs (AMD EPYC), summing to 17 min.", "r²SCAN single point, 7 runs: from 14 s (20 atoms, 56 k-points) to 43 s (60 atoms, 4 k-points, cell with vacuum) on 4 vCPUs, summing to 2.8 min.", "r²SCAN single point with band energies, 3 runs (9 k-points, bands at 20 k-points, cell with vacuum): from 64 s (100 atoms) to 88 s (120 atoms) on 16 vCPUs (AMD EPYC), summing to 3.6 min.", "r²SCAN single point with band energies, 2 runs (20 atoms, bands at 1 k-point): 12 s (30 k-points) and 12 s (45 k-points) on 4 vCPUs (AMD EPYC).", "HSE06 single point with band energies (20 atoms, 30 k-points, bands at 1 k-point): 15 s on 16 vCPUs (AMD EPYC).", "HSE06 single point, 3 runs (4 k-points, cell with vacuum): from 23 s (60 atoms) to 50 s (80 atoms) on 16 vCPUs (AMD EPYC), summing to 1.9 min.", "Together these used 18 vCPU-hours.", "These runs were for 8 cuts of its faces together."]}}